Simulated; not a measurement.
{"formula": "Na5Nd4Si4O16F", "space_group": "I-4", "property": "Raman spectrum", "method": {"name": "harmonic modes at Γ, from force constants, Born charges and Raman tensors by perturbation theory in r²SCAN, with Placzek's formula for a powder's areas at 532 nm and 300 K, off resonance", "program": "Our DFT code, with our own scripts for the modes, their symmetries and their areas", "known_error": "In our tests on 40 insulators, half of 110 measured Raman lines were met within 1.4%, and nine in ten within 7%; the line of largest area was the one that is measured strongest in 8 of 10 crystals (whose spectra we took from memory), and no efficiency was set against a measured one."}, "notes": ["Strongest means of largest area. Widths aren't calculated, and a narrow line may stand taller.", "Only a few kinds of bond are examined in naming a mode's motion, so it may also stretch others.", "Our tests of these vibrations against measurement had no crystal with a partly filled 4f shell in the core.", "Stability away from Γ wasn't calculated.", "The remaining notes are on the crystal's structure and ground state.", "Nd is calculated as trivalent, with its 4f electrons held in the core, so their moment and levels are left out. Its PAW file is pslibrary's, regenerated with an added f projector that was set by agreement with VASP.", "The gap in r²SCAN is usually too narrow, but the 4f levels that are left out, above all Pr's and Tb's, can really lie inside a wide gap, and make the real one narrower still."], "values": {"lines_allowed_by_symmetry": 65, "strongest_line_cm-1": 835, "strongest_line_percent_of_area": 19, "strongest_line_efficiency_1e-9_per_cm_per_sr": 27, "total_efficiency_1e-9_per_cm_per_sr": 150, "lines": [{"frequency_cm-1": 61, "symmetry": "B", "area_percent_of_strongest": 3, "kinetic_energy_and_motion": "Na 60%"}, {"frequency_cm-1": 77, "symmetry": "E", "area_percent_of_strongest": 18, "kinetic_energy_and_motion": "Nd 54%, O 37%"}, {"frequency_cm-1": 95, "symmetry": "A", "area_percent_of_strongest": "<1", "kinetic_energy_and_motion": "O 51%, Nd 45%"}, {"frequency_cm-1": 100, "symmetry": "B", "area_percent_of_strongest": 2, "kinetic_energy_and_motion": "Na 58%, O 26%"}, {"frequency_cm-1": 103, "symmetry": "A", "area_percent_of_strongest": 2, "kinetic_energy_and_motion": "Nd 71%"}, {"frequency_cm-1": 103, "symmetry": "B", "area_percent_of_strongest": "<1", "kinetic_energy_and_motion": "Nd 38%, Na 35%, O 18%"}, {"frequency_cm-1": 115, "symmetry": "A", "area_percent_of_strongest": 7, "kinetic_energy_and_motion": "O 54%, Nd 38%"}, {"frequency_cm-1": 117, "symmetry": "B", "area_percent_of_strongest": 2, "kinetic_energy_and_motion": "O 42%, Na 33%, F 20%"}, {"frequency_cm-1": 118, "symmetry": "E", "area_percent_of_strongest": "<1", "kinetic_energy_and_motion": "Na 61%, Nd 24%"}, {"frequency_cm-1": 122, "symmetry": "E", "area_percent_of_strongest": "<1", "kinetic_energy_and_motion": "Na 74%"}, {"frequency_cm-1": 140, "symmetry": "E", "area_percent_of_strongest": 2, "kinetic_energy_and_motion": "Na 66%, Nd 17%"}, {"frequency_cm-1": 141, "symmetry": "A", "area_percent_of_strongest": 7, "kinetic_energy_and_motion": "Na 88%"}, {"frequency_cm-1": 148, "symmetry": "B", "area_percent_of_strongest": 8, "kinetic_energy_and_motion": "Na 59%, Nd 31%"}, {"frequency_cm-1": 151, "symmetry": "E", "area_percent_of_strongest": 4, "kinetic_energy_and_motion": "Na 58%, O 29%"}, {"frequency_cm-1": 154, "symmetry": "A", "area_percent_of_strongest": 8, "kinetic_energy_and_motion": "Na 60%, Nd 22%, O 16%"}, {"frequency_cm-1": 161, "symmetry": "E", "area_percent_of_strongest": "<1", "kinetic_energy_and_motion": "Na 46%, O 32%, Nd 15%"}, {"frequency_cm-1": 161, "symmetry": "B", "area_percent_of_strongest": 2, "kinetic_energy_and_motion": "Na 62%, O 22%"}, {"frequency_cm-1": 165, "symmetry": "A", "area_percent_of_strongest": "<1", "kinetic_energy_and_motion": "O 42%, Nd 27%, Na 24%"}, {"frequency_cm-1": 176, "symmetry": "E", "area_percent_of_strongest": 2, "kinetic_energy_and_motion": "Na 52%, Nd 20%, O 17%"}, {"frequency_cm-1": 178, "symmetry": "A", "area_percent_of_strongest": 6, "kinetic_energy_and_motion": "O 42%, Nd 41%"}, {"frequency_cm-1": 188, "symmetry": "B", "area_percent_of_strongest": 1, "kinetic_energy_and_motion": "O 67%, Nd 21%; stretches Nd–O"}, {"frequency_cm-1": 192, "symmetry": "B", "area_percent_of_strongest": 5, "kinetic_energy_and_motion": "Na 45%, O 30%, Nd 23%"}, {"frequency_cm-1": 195, "symmetry": "A", "area_percent_of_strongest": 5, "kinetic_energy_and_motion": "Na 82%"}, {"frequency_cm-1": 203, "symmetry": "E", "area_percent_of_strongest": 3, "kinetic_energy_and_motion": "O 41%, Nd 29%, Na 17%"}, {"frequency_cm-1": 213, "symmetry": "E", "area_percent_of_strongest": 3, "kinetic_energy_and_motion": "O 60%, Si 17%, Nd 16%; stretches Nd–O"}, {"frequency_cm-1": 214, "symmetry": "A", "area_percent_of_strongest": 17, "kinetic_energy_and_motion": "O 60%, Si 28%; shifts SiO₄ groups"}, {"frequency_cm-1": 225, "symmetry": "B", "area_percent_of_strongest": 2, "kinetic_energy_and_motion": "O 49%, Nd 27%"}, {"frequency_cm-1": 226, "symmetry": "E", "area_percent_of_strongest": 5, "kinetic_energy_and_motion": "O 54%, Nd 26%, Si 15%; shifts SiO₄ groups"}, {"frequency_cm-1": 226, "symmetry": "B", "area_percent_of_strongest": 4, "kinetic_energy_and_motion": "O 38%, Nd 35%, Si 16%"}, {"frequency_cm-1": 234, "symmetry": "A", "area_percent_of_strongest": 2, "kinetic_energy_and_motion": "O 79%; turns SiO₄ groups"}, {"frequency_cm-1": 245, "symmetry": "B", "area_percent_of_strongest": 2, "kinetic_energy_and_motion": "F 48%, O 32%"}, {"frequency_cm-1": 250, "symmetry": "A", "area_percent_of_strongest": 6, "kinetic_energy_and_motion": "O 64%, Si 17%; stretches Nd–O"}, {"frequency_cm-1": 266, "symmetry": "B", "area_percent_of_strongest": 5, "kinetic_energy_and_motion": "O 79%; turns SiO₄ groups"}, {"frequency_cm-1": 277, "symmetry": "E", "area_percent_of_strongest": 31, "kinetic_energy_and_motion": "O 78%; turns SiO₄ groups"}, {"frequency_cm-1": 293, "symmetry": "E", "area_percent_of_strongest": 14, "kinetic_energy_and_motion": "F 58%, O 32%"}, {"frequency_cm-1": 298, "symmetry": "E", "area_percent_of_strongest": 24, "kinetic_energy_and_motion": "O 77%; stretches Nd–O"}, {"frequency_cm-1": 312, "symmetry": "A", "area_percent_of_strongest": 25, "kinetic_energy_and_motion": "O 76%; turns SiO₄ groups"}, {"frequency_cm-1": 316, "symmetry": "B", "area_percent_of_strongest": 3, "kinetic_energy_and_motion": "O 71%, Si 27%; shifts SiO₄ groups"}, {"frequency_cm-1": 377, "symmetry": "B", "area_percent_of_strongest": 1, "kinetic_energy_and_motion": "O 96%; bends SiO₄ groups"}, {"frequency_cm-1": 384, "symmetry": "A", "area_percent_of_strongest": 8, "kinetic_energy_and_motion": "O 97%; bends SiO₄ groups"}, {"frequency_cm-1": 388, "symmetry": "E", "area_percent_of_strongest": 39, "kinetic_energy_and_motion": "O 96%; bends SiO₄ groups"}, {"frequency_cm-1": 403, "symmetry": "B", "area_percent_of_strongest": 19, "kinetic_energy_and_motion": "O 92%; bends SiO₄ groups"}, {"frequency_cm-1": 404, "symmetry": "A", "area_percent_of_strongest": 9, "kinetic_energy_and_motion": "O 97%; bends SiO₄ groups"}, {"frequency_cm-1": 429, "symmetry": "E", "area_percent_of_strongest": "<1", "kinetic_energy_and_motion": "O 86%; bends SiO₄ groups"}, {"frequency_cm-1": 496, "symmetry": "B", "area_percent_of_strongest": 6, "kinetic_energy_and_motion": "O 71%, Si 28%; bends SiO₄ groups"}, {"frequency_cm-1": 501, "symmetry": "E", "area_percent_of_strongest": 2, "kinetic_energy_and_motion": "O 72%, Si 28%; bends SiO₄ groups"}, {"frequency_cm-1": 502, "symmetry": "A", "area_percent_of_strongest": "<1", "kinetic_energy_and_motion": "O 73%, Si 26%; bends SiO₄ groups"}, {"frequency_cm-1": 512, "symmetry": "A", "area_percent_of_strongest": 3, "kinetic_energy_and_motion": "O 76%, Si 24%; bends SiO₄ groups"}, {"frequency_cm-1": 515, "symmetry": "B", "area_percent_of_strongest": 3, "kinetic_energy_and_motion": "O 68%, Si 30%; bends SiO₄ groups"}, {"frequency_cm-1": 529, "symmetry": "E", "area_percent_of_strongest": 7, "kinetic_energy_and_motion": "O 73%, Si 25%; bends SiO₄ groups"}, {"frequency_cm-1": 533, "symmetry": "A", "area_percent_of_strongest": 25, "kinetic_energy_and_motion": "O 77%, Si 22%; bends SiO₄ groups"}, {"frequency_cm-1": 555, "symmetry": "B", "area_percent_of_strongest": "<1", "kinetic_energy_and_motion": "O 90%; bends SiO₄ groups"}, {"frequency_cm-1": 555, "symmetry": "E", "area_percent_of_strongest": 2, "kinetic_energy_and_motion": "O 87%; bends SiO₄ groups"}, {"frequency_cm-1": 835, "symmetry": "A", "area_percent_of_strongest": 100, "kinetic_energy_and_motion": "O 85%, Si 15%; stretches Si–O"}, {"frequency_cm-1": 840, "symmetry": "B", "area_percent_of_strongest": 3, "kinetic_energy_and_motion": "O 89%; stretches Si–O"}, {"frequency_cm-1": 846, "symmetry": "E", "area_percent_of_strongest": "<1", "kinetic_energy_and_motion": "O 88%; stretches Si–O"}, {"frequency_cm-1": 887, "symmetry": "E", "area_percent_of_strongest": 2, "kinetic_energy_and_motion": "O 63%, Si 37%; stretches Si–O antisymmetrically"}, {"frequency_cm-1": 891, "symmetry": "B", "area_percent_of_strongest": 3, "kinetic_energy_and_motion": "O 57%, Si 43%; stretches Si–O antisymmetrically"}, {"frequency_cm-1": 892, "symmetry": "A", "area_percent_of_strongest": 12, "kinetic_energy_and_motion": "O 66%, Si 34%; stretches Si–O antisymmetrically"}, {"frequency_cm-1": 923, "symmetry": "A", "area_percent_of_strongest": "<1", "kinetic_energy_and_motion": "O 58%, Si 42%; stretches Si–O antisymmetrically"}, {"frequency_cm-1": 926, "symmetry": "E", "area_percent_of_strongest": 33, "kinetic_energy_and_motion": "O 57%, Si 43%; stretches Si–O antisymmetrically"}, {"frequency_cm-1": 927, "symmetry": "B", "area_percent_of_strongest": "<1", "kinetic_energy_and_motion": "O 57%, Si 42%; stretches Si–O antisymmetrically"}, {"frequency_cm-1": 950, "symmetry": "E", "area_percent_of_strongest": "<1", "kinetic_energy_and_motion": "O 60%, Si 40%; stretches Si–O antisymmetrically"}, {"frequency_cm-1": 960, "symmetry": "B", "area_percent_of_strongest": 17, "kinetic_energy_and_motion": "O 63%, Si 37%; stretches Si–O antisymmetrically"}, {"frequency_cm-1": 960, "symmetry": "A", "area_percent_of_strongest": 6, "kinetic_energy_and_motion": "O 58%, Si 41%; stretches Si–O antisymmetrically"}], "optical_modes_by_where_symmetry_allows_them": {"Raman": "21A", "Raman and infrared": "22B + 22E"}, "mean_electronic_permittivity": 3.0}, "structure": {"cell": {"a": 11.922, "c": 5.483}, "sites": [["Na", "2a", 0, 0, 0], ["Na", "8g", 0.0887, 0.3944, 0.4849], ["Nd", "8g", 0.1171, 0.8159, 0.4788], ["Si", "8g", 0.1016, 0.2476, 0.9905], ["O", "8g", 0.0362, 0.2155, 0.7396], ["O", "8g", 0.0464, 0.184, 0.2231], ["O", "8g", 0.106, 0.3835, 0.0293], ["O", "8g", 0.2021, 0.7697, 0.0532], ["F", "2b", 0, 0, 0.5]], "relaxed_in": "r²SCAN", "starting_structure": "a calculated one from the Materials Project"}, "ground_state": {"method": "r²SCAN", "program": "our DFT code", "energy_above_hull_meV_per_atom": 0, "magnetic_order_without_4f_moments": "none"}, "notes_on_the_results": {"notes": ["In the vibration at 835 cm⁻¹, with the largest move of an atom taken as 0.1 Å, the first-order changes of length include +0.01 to +0.14 Å for Si–O (1.62 to 1.65 Å long, and changing most at 1.65), −0.04 to 0.00 Å for Nd–O (2.35 to 2.60 Å long, and changing most at 2.40) and −0.10 to 0.00 Å for Na–O (2.45 to 2.93 Å long, and changing most at 2.45).", "For the three strongest lines, the sites with at least 15% of the kinetic energy are: O4 (53%) and Si (15%) in the A line at 835 cm⁻¹; O2 (33%), O1 (28%) and O3 (23%) in the E line at 388 cm⁻¹; Si (43%), O1 (28%) and O2 (26%) in the E line at 926 cm⁻¹. An element's sites are numbered in the structure's order.", "Polar modes are given at their transverse frequencies, with only the Raman area that is scattered within about 15 cm⁻¹ of those. Their longitudinal and oblique waves scatter at other frequencies, up to 1031 cm⁻¹, and are left out of the lines, the total and the shares."]}, "run_times": {"this_property": ["Our DFT code, r²SCAN DFPT Γ-point phonons, permittivity and Born charges with their ground state (30 atoms, 24 k-points): 16 min on 16 vCPUs (AMD EPYC).", "Our DFT code, r²SCAN DFPT Raman tensors and χ⁽²⁾ with their ground state (30 atoms, 3×3×3 k-mesh, 4×4×4 k-mesh for the field's response in a reduced basis): 9.0 min on 16 vCPUs (AMD EPYC).", "Together these used 6.7 vCPU-hours."]}}